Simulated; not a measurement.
{"formula": "YNiAl2", "space_group": "Cmcm", "property": "plasma frequency and Fermi velocity", "method": {"name": "r²SCAN", "program": "The DFT code and BoltzTraP2 26.3.1", "known_error": "In our tests on 28 metals, its plasma frequencies missed the measured ones by 13% in the median and were mostly too high, most of all in the magnets Fe and FeSn, at 1.7 and 2.6 times the measured."}, "notes": ["BoltzTraP2 interpolated the bands from 672 irreducible k-points. The sums over the Fermi surface are at 300 K, without spin–orbit coupling. The plasma frequency is Drude's, unscreened. All electrons are taken to have one mean free path λ, which isn't calculated. Correlations that make electrons heavier are left out."], "structure": {"cell": {"a": 4.03, "b": 10.294, "c": 6.836}, "sites": [["Y", "4c", 0, 0.0595, 0.25], ["Ni", "4c", 0, 0.7842, 0.25], ["Al", "8f", 0, 0.3383, 0.0554]], "relaxed_in": "r²SCAN", "starting_structure": "a calculated one from the Materials Project"}, "values": {"plasma_frequency_eV": 3.94, "rms_fermi_velocity_1e5_m_per_s": 5.3, "resistivity_times_mean_free_path_1e-16_ohm_m2": 17.6, "lowest_plasma_frequency_eV": 3.08, "highest_plasma_frequency_eV": 4.79, "resistivity_times_mean_free_path_along_best_axis_1e-16_ohm_m2": 12.1, "resistivity_times_mean_free_path_along_worst_axis_1e-16_ohm_m2": 27.2}, "ground_state": {"method": "r²SCAN", "program": "dft", "energy_above_hull_meV_per_atom": 0, "magnetic_order": "none"}, "notes_on_the_results": {"notes": ["The plasma frequency is 4.79 eV along a, 3.77 along b and 3.08 along c, with a root mean square of 3.94.", "The resistivity times λ is 12.1 × 10⁻¹⁶ Ω m² along a, 19.7 along b and 27.2 along c, with a harmonic mean of 17.6."]}, "run_times": {"this_property": ["r²SCAN single point with band energies (8 atoms, 320 k-points, bands at 102 k-points): 12 s on 4 vCPUs (AMD EPYC).", "r²SCAN single point with band energies, 4 runs (8 atoms, 320 k-points): from 6 s (bands at 264 k-points) to 10 s (bands at 672 k-points) on 16 vCPUs (AMD EPYC), summing to 31 s.", "BoltzTraP2, band interpolation and Boltzmann transport, 3 runs (8 atoms, 4 bands): from 5 s (102 irreducible k-points) to 6 s (672 irreducible k-points) on 4 vCPUs (AMD EPYC), summing to 16 s.", "Together these used 10 vCPU-minutes."]}}